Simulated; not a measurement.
{"formula": "BiScO3", "space_group": "C2/c", "property": "a calculation that gave no result", "of": {"calculation": "a search for hops in a learned potential", "settings": {"ion": "O", "by": "interstitial"}}, "method": {"name": "a search for hops in a learned potential, for the crystal as relaxed in r²SCAN", "program": "UPET 0.3.1, and the DFT code"}, "notes": ["The remaining notes are on the crystal's structure and ground state.", "With spin–orbit coupling a gap in r²SCAN is usually too narrow, so it needn't be nearer the real one than the gap without."], "structure": {"cell": {"a": 9.889, "b": 5.834, "c": 10.063, "beta": 108.47}, "sites": [["Bi", "8f", 0.1354, 0.1826, 0.6337], ["Sc", "4c", 0.25, 0.25, 0], ["Sc", "4e", 0, 0.2479, 0.25], ["O", "8f", 0.0809, 0.182, 0.082], ["O", "8f", 0.1474, 0.0317, 0.8344], ["O", "8f", 0.1602, 0.4642, 0.3673]], "relaxed_in": "r²SCAN", "starting_structure": "a calculated one from the Materials Project"}, "ground_state": {"method": "r²SCAN", "program": "dft", "energy_above_hull_meV_per_atom": 25, "magnetic_order": "none"}, "notes_on_the_results": {"notes": ["No barrier is given for interstitial O, since the search in the learned potential failed to reach the saddle of a hop that may decide the barrier, and a second search, in PET-OMat, gave no sound path either. So DFT had no sound path to calculate. The search ran in the learned potential PET-MAD, in a supercell of 60 atoms that repeats every 9.9 Å, with the crystal's lattice held. The interstitial and its saddles were then relaxed again in a cell of 300 atoms (16.2 Å), whose energies are given. The potential has no notion of charge. The interstitial can rest in several forms. Form A is at (0.41, 0.07, 0.17), with 2 Sc at 2.14 to 2.22 Å and 1 O at 1.47 Å. Form B, which is as low, is at (0.59, 0.07, 0.32), with 2 Sc at 2.14 to 2.23 Å and 1 O at 1.47 Å. Form C, which is 0.05 eV higher, is at (0.60, 0.01, 0.91), with 2 Sc at 2.14 Å and 1 O at 1.47 Å. Form D, which is 0.06 eV higher, is at (0.40, 0.01, 0.59), with 2 Sc at 2.14 Å and 1 O at 1.47 Å. Energies are counted from the interstitial's lowest form. The interstitial's lowest hop is one from form A to form C, in which 2 atoms move, but not in step, by 3.76 and 0.90 Å, with its saddle at 0.73 eV in the smaller cell. A saddle that is given only for the smaller cell couldn't be followed into the larger. Of 40 candidate hops, 2 were followed to a saddle, and 1 of those proved to be several hops in a row. Halfway along, and roughly relaxed by the potential in the smaller cell, 2 hops whose saddles weren't reached lie at 0.38 eV and 0.40 eV. The search broke down there, so that is no result. Their bands had their highest images at 9.34 eV and 13.47 eV when given up, which is no result either. The search was then repeated with PET-OMat as the potential. As the potential relaxes them, without DFT, the hops that it followed to a saddle cross the crystal along b at 0.73 eV, which fails a check and may be far off. That figure doesn't count as a value. Halfway along, and roughly relaxed by the potential in the smaller cell, 2 hops whose saddles weren't reached lie at 0.39 eV and 0.48 eV. The search broke down there, so that is no result. Their bands had their highest images at 8.76 eV and 16.21 eV when given up, which is no result either. Every barrier, place, length and energy here, but the perfect crystal's, comes from structures that the learned potential relaxed and DFT didn't. Fixed settings of the search for hops, unless a run says otherwise: BFGS relaxes the defect's forms to 0.015 eV/Å or for 150 steps, whichever comes first. Each hop is first relaxed halfway along, in up to 5 of the roomiest ways past the atoms in between. Only hops that may bear on a barrier, and a few more, get a band, by one of those ways. Another way gets one only if its middle lies below that band's top, so a lower way can be missed. A band starts with 5 to 9 images between its ends, and has springs of 1 eV/Å² and the improved tangent. FIRE moves it to 0.3 eV/Å or for 25 steps, and then, with its top image climbing and looser limits for the others, to 0.04 eV/Å or for 80 steps. A band that passes a resting place is split there. A top image that hasn't settled is then moved on its own, by BFGS. A hop is given up if its ends relax to other places, if over 0.12 eV/Å is left on its top image, or if an atom jumps over 2.2 Å between images. In a larger cell BFGS relaxes each form and saddle to 0.01 eV/Å or for 110 steps, with a saddle kept from moving along its band. Any band still running 120 minutes into the search is stopped, and so is any relaxation at 180 minutes. Within one search, any second potential only recalculates the energies, with no atom moved, and its figures aren't given here.", "The remaining notes are on the crystal's structure and ground state.", "The crystal's relaxation began in space group Cc with 20 atoms in the primitive cell, and ended within 0.03 Å of the higher symmetry of space group C2/c.", "Without spin–orbit coupling, a wide gap in r²SCAN of an oxide of Bi is typically within about 10% of the measured edge of absorption."]}, "run_times": {"this_calculation": ["The learned potential PET-MAD, relaxations and nudged elastic bands for an interstitial's hops, then single points of the smaller cell in PET-OMat (61 atoms, at least 2 paths, minima and saddles relaxed again with 301 atoms): 65 min on 16 vCPUs (Intel Xeon).", "The learned potential PET-OMat, relaxations and nudged elastic bands for an interstitial's hops, then single points of the smaller cell in PET-MAD (61 atoms, at least 6 paths, minima and saddles relaxed again with 301 atoms): 78 min on 16 vCPUs (AMD EPYC).", "Together these used 38 vCPU-hours."]}}